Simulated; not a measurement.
{"formula": "PdGa2", "space_group": "Cmce", "property": "electric field gradients and quadrupole couplings", "method": {"name": "r²SCAN", "program": "our DFT code", "known_error": "In our tests on 74 crystals, 83 quadrupole couplings of various elements lay typically 10% from the measured ones, and within 25% four times in five, though small ones can be far off."}, "notes": ["The gradients are for atoms at rest. Vzz is the tensor's principal value of largest size. A coupling is the size of eQVzz/h, for the isotope's tabulated quadrupole moment Q (Stone, IAEA, INDC(NDS)-0833, 2021). A site's number counts its element's sites in the structure's order.", "The gradient at Pd is what is left of large parts that cancel. In our repeats of gradients over 0.3 × 10²¹ V/m² that passed our other checks, our DFT code's and VASP's sizes differed by over a quarter at 3 of 36 sites of Pd and 12 of 55 of Pt."], "caution": "Some of these results are doubtful; see the notes after them.", "structure": {"cell": {"a": 12.195, "b": 5.744, "c": 5.748}, "sites": [["Pd", "8d", 0.1191, 0, 0], ["Ga", "8e", 0.25, 0.2472, 0.25], ["Ga", "8f", 0, 0.1646, 0.3357]], "relaxed_in": "r²SCAN", "starting_structure": "a calculated one from the Alexandria database"}, "values": {"sites": {"Pd": {"Vzz_1e21_V_per_m2": -3.45, "asymmetry": 0.05, "isotope": "105Pd", "quadrupole_coupling_size_MHz": 55.1, "highest_NQR_line_MHz": 16.5}, "Ga1": {"Vzz_1e21_V_per_m2": -1.82, "asymmetry": 0.03, "Vzz_axis": "along a", "isotope": "69Ga", "quadrupole_coupling_size_MHz": 7.52, "highest_NQR_line_MHz": 3.76}, "Ga2": {"Vzz_1e21_V_per_m2": -6.24, "asymmetry": 0.77, "Vzz_axis": "at 38° to its shortest bond (to Pd)", "isotope": "69Ga", "quadrupole_coupling_size_MHz": 25.8, "highest_NQR_line_MHz": 14.1}}}, "ground_state": {"method": "r²SCAN", "program": "our DFT code", "energy_above_hull_meV_per_atom": 36, "magnetic_order": "none"}, "notes_on_the_results": {"notes": ["By Löwdin's projections, Ga1's p orbital along the axis of Vzz holds 0.70 electrons, and the two across it 0.65 each on average; Ga2's p orbital along the axis of Vzz holds 0.74 electrons, and the two across it 0.62 each on average. These counts move charge from anions to cations, so they compare only between sites with like neighbours, and to about 0.03 electron. In our tests an imbalance of under 0.2 electron followed the gradient poorly.", "At Pd, a coarser mesh of k-points may change the gradient by up to a quarter, or by 0.04 × 10²¹ V/m² where it is small.", "The remaining notes are on the crystal's structure and ground state.", "Another structure of this formula, one built by analogy with a form of PtGa₂, in space group Fm-3m, lies 16 meV per atom below the crystal."]}, "run_times": {"this_property": ["Our DFT code, r²SCAN single point with electric field gradients, 2 runs (12 atoms): 15 s (480 k-points) and 17 s (972 k-points) on 16 vCPUs (Intel Xeon).", "Our DFT code, r²SCAN single point (12 atoms, 432 k-points): 42 s on 16 vCPUs (Intel Xeon).", "Together these used 20 vCPU-minutes."]}}